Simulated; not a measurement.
{"material": "amorphous Si₁O₀.₄₄N₁.₀₄ on Si₃Ge", "family": "amorphous insulators on silicon, germanium and other cubic channels", "design": {"channel": "Si3Ge", "host": "Si", "guest": null, "share": 0.1, "nitrogen": 0.7}, "what": "one periodic stack of amorphous Si₁O₀.₄₄N₁.₀₄ and Si₃Ge(001), with two interfaces", "formula": "Ge24N70O31Si124", "method": "A stack is periodic, with two abrupt interfaces on Si₃Ge(001), and has no native oxide, interlayer, hydrogen or fixed charge. The insulator has just enough extra anions to take the electrons of the faces' cut bonds. The channel is an unstrained, ordered cell of eight atoms, and not a random alloy. The insulator was melted and quenched between the faces by the learned potential PET-MAD, with every mass set to 25 u, under restraints that keep the channel whole, its back bonds free of anions, the anions apart and the film unpolarised. Then r²SCAN relaxed it for up to about eight steps at one k-point, with the channel's inner planes held, and lined up the two sides by the potentials at their atoms. The insulator's edges are medians over 5 cells of the glass alone, which PET-MAD quenched and r²SCAN relaxed. They are from PBE0 with 1/ε∞ of exact exchange, in one snapshot of PET-MAD's zero-point and 300 K vibrations. The channel's edges are HSE06's at r²SCAN's lattice, with the valence edge raised as spin–orbit coupling raises r²SCAN's. The code is our DFT code, but for the channel's lattice and spin–orbit shift and the glass's ε∞, which are VASP's.", "check_against_measurements": {"summary": "This method failed its check, against internal photoemission from one group on 12 channels and photoemission from seven groups on silicon. Between channels, a change in the insulator's conduction edge over the channel's valence edge was 0.68 eV off (root mean square), where 0.5 was allowed and predicting no change gives 0.70. A change of insulator was 0.69 eV off for electrons, against 0.64, and 0.87 for holes, against 0.92. Without silica, both were about twice as far off as predicting no change. Against internal photoemission, the conduction edges of insulators other than silica lay 0.5 eV too low on silicon, on average, and 0.5 eV too high on germanium. Barriers for holes were 0.7 eV too high on average, and Al₂O₃'s and HfO₂'s on silicon 0.9 to 2.3 eV too high. Nine of the alloy channels weren't compared, SiGe among them. The channel's gap, which the barrier for electrons subtracts, is unchecked, as are the density, the permittivity and the bonds.", "properties": {}}, "caveats": ["The potential feels no long-range field, and it sets where the ions near the interface end up, and so the interface's dipole. Melting eight pairs again in r²SCAN moved their mean barriers by up to 0.7 eV, and the standard errors leave that out.", "A stack has a gap if r²SCAN gives it over 0.3 eV at its one k-point. The others are averaged in, and the mean is unsound if they are the majority.", "By our own rule, a cell is partly crystallised if its cations' strongest Bragg peak is over half a perfect crystal's. Glassy ones have 0.15 to 0.4 of it, and some lie between.", "The hybrid's gaps of these glasses can miss those of real films by about 2 eV either way. Silica's is 9.9 eV against a measured 8.9 (Afanas'ev and Stesmans, 2000)."], "against_photoemission": "This very pair wasn't compared. In the check's Si₀.₅₇Hf₀.₄₃O₁.₂₆N₀.₄₉ on Si, the insulator's conduction edge over the channel's valence edge is 0.38 eV above one group's measured value, and the barrier for holes is 0.60 eV above one group's measured value. Nitrogen moves the valence edge, and this design may miss by another amount.", "this_stack": {"electron_barrier_ev": null, "hole_barrier_ev": null, "r2scan_gap_at_one_k_point_ev": 0.242}, "mean_of_all_stacks": {"electron_barrier_ev": null, "hole_barrier_ev": null, "percent_with_a_gap": 30.0}, "partly_crystallised": false, "strongest_bragg_peak_of_the_cations": 0.189, "mean_atom_of_the_channel_faces": {"bonds_to_insulator_anions": 1.812, "bonds_to_insulator_cations": 0.438, "bonds_along_the_face": 0.0, "share_with_under_four_bonds": 0.125}, "largest_force_left_ev_angstrom": 0.202, "quench_ps": 13.8, "structure_from_learned_potential": {"lattice_angstrom": [[10.99, 0.0, 0.0], [0.0, 10.99, 0.0], [0.0, 0.0, 32.321]], "sites_fractional": [["Si", 0.0239, 0.0141, 0.4205], ["Si", 0.2085, 0.2193, 0.4145], ["Si", 0.9397, 0.4756, 0.4445], ["Si", 0.3023, 0.8031, 0.4272], ["Si", 0.4955, 0.9964, 0.4083], ["Si", 0.7017, 0.1798, 0.4367], ["Si", 0.5048, 0.5135, 0.4296], ["Si", 0.7315, 0.7076, 0.4369], ["Ge", 0.1015, 0.391, 0.391], ["Si", 0.368, 0.1332, 0.3752], ["Ge", 0.1368, 0.87, 0.382], ["Si", 0.3839, 0.6394, 0.385], ["Ge", 0.6177, 0.3546, 0.3922], ["Si", 0.8642, 0.1204, 0.3859], ["Ge", 0.635, 0.8523, 0.3828], ["Si", 0.869, 0.6114, 0.3898], ["Si", 0.993, 0.2484, 0.3431], ["Ge", 0.2468, 0.9985, 0.336], ["Si", 0.9965, 0.7421, 0.3439], ["Ge", 0.249, 0.5051, 0.3446], ["Si", 0.5011, 0.2564, 0.3392], ["Ge", 0.7519, 0.9945, 0.3403], ["Si", 0.5026, 0.7463, 0.3381], ["Ge", 0.7436, 0.4905, 0.3444], ["Si", 0.1236, 0.1264, 0.2975], ["Si", 0.3764, 0.3736, 0.2975], ["Si", 0.1236, 0.6264, 0.2975], ["Si", 0.3764, 0.8736, 0.2975], ["Si", 0.6236, 0.1264, 0.2975], ["Si", 0.8764, 0.3736, 0.2975], ["Si", 0.6236, 0.6264, 0.2975], ["Si", 0.8764, 0.8736, 0.2975], ["Si", 0.9986, 0.0014, 0.256], ["Si", 0.2514, 0.2486, 0.256], ["Si", 0.9986, 0.5014, 0.256], ["Si", 0.2514, 0.7486, 0.256], ["Si", 0.4986, 0.0014, 0.256], ["Si", 0.7514, 0.2486, 0.256], ["Si", 0.4986, 0.5014, 0.256], ["Si", 0.7514, 0.7486, 0.256], ["Ge", 0.1236, 0.3736, 0.2135], ["Si", 0.3764, 0.1264, 0.2135], ["Ge", 0.1236, 0.8736, 0.2135], ["Si", 0.3764, 0.6264, 0.2135], ["Ge", 0.6236, 0.3736, 0.2135], ["Si", 0.8764, 0.1264, 0.2135], ["Ge", 0.6236, 0.8736, 0.2135], ["Si", 0.8764, 0.6264, 0.2135], ["Si", 0.9986, 0.2486, 0.17], ["Ge", 0.2514, 0.0014, 0.17], ["Si", 0.9986, 0.7486, 0.17], ["Ge", 0.2514, 0.5014, 0.17], ["Si", 0.4986, 0.2486, 0.17], ["Ge", 0.7514, 0.0014, 0.17], ["Si", 0.4986, 0.7486, 0.17], ["Ge", 0.7514, 0.5014, 0.17], ["Si", 0.1236, 0.1264, 0.1275], ["Si", 0.3764, 0.3736, 0.1275], ["Si", 0.1236, 0.6264, 0.1275], ["Si", 0.3764, 0.8736, 0.1275], ["Si", 0.6236, 0.1264, 0.1275], ["Si", 0.8764, 0.3736, 0.1275], ["Si", 0.6236, 0.6264, 0.1275], ["Si", 0.8764, 0.8736, 0.1275], ["Si", 0.9946, 0.0038, 0.0875], ["Si", 0.2534, 0.2542, 0.0857], ["Si", 0.9997, 0.5036, 0.0834], ["Si", 0.2487, 0.7465, 0.0872], ["Si", 0.4996, 0.0055, 0.084], ["Si", 0.7504, 0.2509, 0.0839], ["Si", 0.4986, 0.5053, 0.085], ["Si", 0.7396, 0.7614, 0.0869], ["Ge", 0.1359, 0.3765, 0.0399], ["Si", 0.3917, 0.1492, 0.0428], ["Ge", 0.1138, 0.8688, 0.0479], ["Si", 0.3779, 0.6368, 0.0436], ["Ge", 0.6277, 0.3856, 0.0409], ["Si", 0.8796, 0.1255, 0.0424], ["Ge", 0.6138, 0.8751, 0.0378], ["Si", 0.8702, 0.6478, 0.0473], ["Si", 0.0274, 0.2243, 0.0002], ["Ge", 0.2557, 0.0075, 0.0132], ["Si", 0.9725, 0.7758, 0.9917], ["Ge", 0.289, 0.4947, 0.9938], ["Si", 0.4928, 0.2884, 0.9919], ["Ge", 0.7679, 0.9846, 0.995], ["Si", 0.4591, 0.7804, 0.9935], ["Ge", 0.7313, 0.549, 0.0012], ["O", 0.251, 0.281, 0.786], ["N", 0.6956, 0.2422, 0.5368], ["N", 0.4656, 0.6491, 0.5232], ["Si", 0.5588, 0.7538, 0.6043], ["N", 0.7688, 0.7419, 0.7923], ["O", 0.5047, 0.97, 0.8213], ["N", 0.636, 0.4895, 0.544], ["Si", 0.4443, 0.7978, 0.5327], ["O", 0.8605, 0.3913, 0.5809], ["Si", 0.9187, 0.3261, 0.9191], ["O", 0.513, 0.6148, 0.61], ["N", 0.3831, 0.4476, 0.5638], ["N", 0.2865, 0.301, 0.6295], ["Si", 0.8982, 0.6358, 0.6673], ["Si", 0.1303, 0.0439, 0.7957], ["Si", 0.8479, 0.9362, 0.918], ["N", 0.4346, 0.3655, 0.7364], ["N", 0.0586, 0.6947, 0.8944], ["Si", 0.2981, 0.4005, 0.7615], ["O", 0.8366, 0.9166, 0.5318], ["N", 0.7528, 0.0469, 0.9407], ["Si", 0.7528, 0.2194, 0.852], ["Si", 0.7909, 0.2971, 0.7499], ["Si", 0.8628, 0.1021, 0.624], ["Si", 0.6744, 0.4389, 0.6627], ["Si", 0.5732, 0.5532, 0.5008], ["N", 0.0116, 0.6264, 0.9747], ["Si", 0.104, 0.9819, 0.9444], ["Si", 0.5568, 0.4629, 0.7301], ["O", 0.2652, 0.1313, 0.6888], ["N", 0.0603, 0.7791, 0.5136], ["O", 0.1384, 0.5193, 0.8515], ["N", 0.3947, 0.1504, 0.835], ["N", 0.9509, 0.1886, 0.5094], ["Si", 0.2669, 0.2334, 0.8342], ["N", 0.3118, 0.0523, 0.6055], ["N", 0.2127, 0.7036, 0.449], ["Si", 0.6102, 0.7016, 0.7822], ["Si", 0.6111, 0.1184, 0.6441], ["Si", 0.3103, 0.8882, 0.6073], ["N", 0.8153, 0.5013, 0.6691], ["O", 0.2277, 0.0018, 0.9177], ["Si", 0.3028, 0.8113, 0.6963], ["Si", 0.3008, 0.0959, 0.5502], ["O", 0.2912, 0.3514, 0.8627], ["O", 0.9936, 0.0094, 0.9094], ["Si", 0.1242, 0.6868, 0.9413], ["N", 0.4391, 0.8325, 0.5838], ["Si", 0.1638, 0.3985, 0.6401], ["Si", 0.9832, 0.3311, 0.6017], ["N", 0.5679, 0.8746, 0.5091], ["Si", 0.923, 0.6164, 0.8907], ["N", 0.3875, 0.5843, 0.8744], ["Si", 0.8012, 0.033, 0.6983], ["O", 0.8094, 0.9727, 0.6085], ["Si", 0.9435, 0.0252, 0.7546], ["O", 0.6018, 0.5584, 0.7633], ["N", 0.8425, 0.386, 0.4679], ["N", 0.8815, 0.7545, 0.64], ["Si", 0.3773, 0.6587, 0.9225], ["N", 0.4958, 0.6922, 0.9535], ["N", 0.4494, 0.4674, 0.4781], ["Si", 0.7677, 0.83, 0.6183], ["Si", 0.4207, 0.0609, 0.7915], ["N", 0.6251, 0.6017, 0.4534], ["Si", 0.476, 0.668, 0.8422], ["N", 0.9209, 0.6256, 0.8386], ["Si", 0.3397, 0.1635, 0.6461], ["N", 0.8625, 0.8645, 0.9669], ["Si", 0.2924, 0.6717, 0.7808], ["Si", 0.5827, 0.8705, 0.6928], ["Si", 0.7136, 0.8315, 0.5253], ["N", 0.1733, 0.0298, 0.5246], ["N", 0.0786, 0.0922, 0.7461], ["O", 0.2945, 0.7982, 0.6467], ["N", 0.1419, 0.1329, 0.8388], ["O", 0.1877, 0.8538, 0.5817], ["O", 0.58, 0.2169, 0.9578], ["O", 0.2181, 0.5683, 0.5167], ["N", 0.9099, 0.3766, 0.7406], ["N", 0.8066, 0.1378, 0.7396], ["N", 0.3915, 0.3837, 0.9741], ["Si", 0.2816, 0.4925, 0.8474], ["O", 0.3293, 0.793, 0.9038], ["Si", 0.173, 0.5722, 0.703], ["O", 0.4348, 0.8802, 0.7004], ["O", 0.4603, 0.9976, 0.9042], ["O", 0.0177, 0.5646, 0.4745], ["N", 0.5848, 0.0704, 0.4462], ["O", 0.746, 0.1892, 0.6389], ["N", 0.7953, 0.7649, 0.4816], ["Si", 0.6831, 0.1151, 0.7766], ["N", 0.9817, 0.9672, 0.4684], ["O", 0.9222, 0.4837, 0.918], ["O", 0.9583, 0.1829, 0.5985], ["Si", 0.9433, 0.4344, 0.6955], ["N", 0.4008, 0.9229, 0.4448], ["O", 0.5655, 0.5206, 0.6835], ["N", 0.8769, 0.1219, 0.8509], ["N", 0.7244, 0.2549, 0.7998], ["N", 0.7383, 0.984, 0.7963], ["N", 0.8211, 0.8758, 0.8694], ["N", 0.6901, 0.7724, 0.5739], ["N", 0.4394, 0.7221, 0.7948], ["Si", 0.9249, 0.8507, 0.4965], ["N", 0.4868, 0.1848, 0.6689], ["Si", 0.7805, 0.7175, 0.8465], ["O", 0.1956, 0.9084, 0.7057], ["N", 0.3664, 0.9072, 0.9793], ["Si", 0.1738, 0.8737, 0.5325], ["Si", 0.3507, 0.9233, 0.9263], ["Si", 0.9212, 0.4974, 0.9717], ["Si", 0.5775, 0.144, 0.551], ["Si", 0.1279, 0.6545, 0.4877], ["N", 0.3175, 0.515, 0.7955], ["O", 0.2709, 0.2383, 0.5453], ["Si", 0.5259, 0.4909, 0.5844], ["N", 0.1023, 0.8332, 0.9629], ["O", 0.7879, 0.6669, 0.8989], ["N", 0.533, 0.1247, 0.7574], ["N", 0.4482, 0.0904, 0.5225], ["N", 0.6275, 0.143, 0.8729], ["Si", 0.0186, 0.1454, 0.8715], ["N", 0.0151, 0.5822, 0.6967], ["N", 0.1738, 0.7251, 0.8072], ["Si", 0.8229, 0.2512, 0.4924], ["O", 0.3111, 0.837, 0.5153], ["N", 0.8636, 0.917, 0.727], ["N", 0.1239, 0.125, 0.443], ["Si", 0.0794, 0.6555, 0.8397], ["Si", 0.498, 0.9926, 0.483], ["N", 0.7748, 0.2886, 0.9015], ["N", 0.988, 0.9674, 0.8019], ["N", 0.0185, 0.3587, 0.6551], ["N", 0.6284, 0.8073, 0.6469], ["N", 0.2522, 0.6015, 0.9491], ["Si", 0.7584, 0.8597, 0.7615], ["O", 0.1926, 0.4456, 0.7294], ["N", 0.2798, 0.025, 0.7722], ["Si", 0.7172, 0.3725, 0.5684], ["N", 0.1095, 0.0914, 0.9829], ["Si", 0.2095, 0.0436, 0.7238], ["N", 0.6261, 0.3967, 0.6135], ["Si", 0.8554, 0.9787, 0.8316], ["Si", 0.3599, 0.5321, 0.518], ["Si", 0.2686, 0.3479, 0.5781], ["N", 0.2713, 0.6803, 0.7243], ["Si", 0.6782, 0.1746, 0.9227], ["N", 0.0391, 0.2646, 0.8995], ["Si", 0.0546, 0.0935, 0.4931], ["N", 0.5669, 0.0885, 0.5965], ["N", 0.6235, 0.6773, 0.84], ["Si", 0.5147, 0.2379, 0.7188], ["N", 0.6559, 0.3336, 0.7157], ["N", 0.6301, 0.8093, 0.7379], ["Si", 0.4986, 0.065, 0.8616], ["N", 0.1211, 0.3961, 0.5871], ["N", 0.6561, 0.0124, 0.6825], ["O", 0.9169, 0.0693, 0.6694], ["O", 0.2171, 0.5274, 0.6569], ["N", 0.9443, 0.3378, 0.9727]]}, "structure_after_r2scan": {"lattice_angstrom": [[10.99, 0.0, 0.0], [0.0, 10.99, 0.0], [0.0, 0.0, 32.321]], "sites_fractional": [["Si", 0.0265, 0.0125, 0.4215], ["Si", 0.2137, 0.215, 0.4148], ["Si", 0.9429, 0.4724, 0.4429], ["Si", 0.3084, 0.8034, 0.4282], ["Si", 0.5006, 0.9952, 0.4083], ["Si", 0.7069, 0.1768, 0.4374], ["Si", 0.5099, 0.5113, 0.4296], ["Si", 0.735, 0.7061, 0.4367], ["Ge", 0.107, 0.3858, 0.3913], ["Si", 0.3733, 0.1312, 0.3754], ["Ge", 0.1342, 0.8684, 0.3814], ["Si", 0.3847, 0.6338, 0.3844], ["Ge", 0.6221, 0.353, 0.3913], ["Si", 0.8678, 0.1191, 0.3852], ["Ge", 0.6371, 0.8502, 0.383], ["Si", 0.8699, 0.6101, 0.3897], ["Si", 0.9949, 0.2474, 0.3428], ["Ge", 0.2475, 0.9986, 0.3365], ["Si", 0.995, 0.7391, 0.3434], ["Ge", 0.2482, 0.503, 0.344], ["Si", 0.5026, 0.2558, 0.3387], ["Ge", 0.7517, 0.9947, 0.3401], ["Si", 0.5016, 0.746, 0.3384], ["Ge", 0.7448, 0.4919, 0.3437], ["Si", 0.1236, 0.1264, 0.2975], ["Si", 0.3764, 0.3736, 0.2975], ["Si", 0.1236, 0.6264, 0.2975], ["Si", 0.3764, 0.8736, 0.2975], ["Si", 0.6236, 0.1264, 0.2975], ["Si", 0.8764, 0.3736, 0.2975], ["Si", 0.6236, 0.6264, 0.2975], ["Si", 0.8764, 0.8736, 0.2975], ["Si", 0.9986, 0.0014, 0.256], ["Si", 0.2514, 0.2486, 0.256], ["Si", 0.9986, 0.5014, 0.256], ["Si", 0.2514, 0.7486, 0.256], ["Si", 0.4986, 0.0014, 0.256], ["Si", 0.7514, 0.2486, 0.256], ["Si", 0.4986, 0.5014, 0.256], ["Si", 0.7514, 0.7486, 0.256], ["Ge", 0.1236, 0.3736, 0.2135], ["Si", 0.3764, 0.1264, 0.2135], ["Ge", 0.1236, 0.8736, 0.2135], ["Si", 0.3764, 0.6264, 0.2135], ["Ge", 0.6236, 0.3736, 0.2135], ["Si", 0.8764, 0.1264, 0.2135], ["Ge", 0.6236, 0.8736, 0.2135], ["Si", 0.8764, 0.6264, 0.2135], ["Si", 0.9986, 0.2486, 0.17], ["Ge", 0.2514, 0.0014, 0.17], ["Si", 0.9986, 0.7486, 0.17], ["Ge", 0.2514, 0.5014, 0.17], ["Si", 0.4986, 0.2486, 0.17], ["Ge", 0.7514, 0.0014, 0.17], ["Si", 0.4986, 0.7486, 0.17], ["Ge", 0.7514, 0.5014, 0.17], ["Si", 0.1236, 0.1264, 0.1275], ["Si", 0.3764, 0.3736, 0.1275], ["Si", 0.1236, 0.6264, 0.1275], ["Si", 0.3764, 0.8736, 0.1275], ["Si", 0.6236, 0.1264, 0.1275], ["Si", 0.8764, 0.3736, 0.1275], ["Si", 0.6236, 0.6264, 0.1275], ["Si", 0.8764, 0.8736, 0.1275], ["Si", 0.9983, 0.9962, 0.0844], ["Si", 0.2539, 0.2542, 0.0858], ["Si", 0.0013, 0.4993, 0.0841], ["Si", 0.2523, 0.7403, 0.0863], ["Si", 0.4992, 0.0051, 0.0846], ["Si", 0.7564, 0.2453, 0.084], ["Si", 0.5004, 0.5035, 0.086], ["Si", 0.734, 0.7659, 0.0889], ["Ge", 0.137, 0.3754, 0.0391], ["Si", 0.3993, 0.1542, 0.0438], ["Ge", 0.1395, 0.8746, 0.0427], ["Si", 0.3815, 0.6317, 0.0438], ["Ge", 0.6242, 0.3774, 0.0423], ["Si", 0.8814, 0.1196, 0.0404], ["Ge", 0.6093, 0.8735, 0.0386], ["Si", 0.8745, 0.6585, 0.0529], ["Si", 0.033, 0.2172, 0.0012], ["Ge", 0.2739, 0.0164, 0.0108], ["Si", 0.9445, 0.7528, 0.9927], ["Ge", 0.2945, 0.4894, 0.9961], ["Si", 0.4946, 0.2855, 0.9918], ["Ge", 0.7617, 0.9766, 0.9965], ["Si", 0.4611, 0.7736, 0.9943], ["Ge", 0.7633, 0.5185, 0.014], ["O", 0.2525, 0.2764, 0.7832], ["N", 0.7018, 0.2399, 0.5367], ["N", 0.4696, 0.6459, 0.5218], ["Si", 0.561, 0.749, 0.6043], ["N", 0.7705, 0.7343, 0.7938], ["O", 0.5043, 0.9636, 0.8215], ["N", 0.6403, 0.4856, 0.5438], ["Si", 0.4495, 0.7942, 0.5321], ["O", 0.8651, 0.3885, 0.5806], ["Si", 0.9199, 0.3203, 0.9161], ["O", 0.5146, 0.6101, 0.6091], ["N", 0.3865, 0.4438, 0.5631], ["N", 0.2906, 0.2976, 0.6291], ["Si", 0.9008, 0.6303, 0.6665], ["Si", 0.1358, 0.0288, 0.7942], ["Si", 0.8378, 0.9201, 0.9207], ["N", 0.438, 0.362, 0.737], ["N", 0.0596, 0.7027, 0.9015], ["Si", 0.3, 0.3987, 0.7608], ["O", 0.8429, 0.9105, 0.5326], ["N", 0.7414, 0.033, 0.9422], ["Si", 0.7509, 0.2106, 0.8518], ["Si", 0.7939, 0.29, 0.7496], ["Si", 0.8646, 0.0969, 0.6243], ["Si", 0.6771, 0.4338, 0.6631], ["Si", 0.579, 0.55, 0.5007], ["N", 0.0065, 0.6121, 0.9765], ["Si", 0.0935, 0.9722, 0.9508], ["Si", 0.5608, 0.4577, 0.7304], ["O", 0.2678, 0.1283, 0.6885], ["N", 0.066, 0.7756, 0.5125], ["O", 0.1456, 0.5287, 0.8576], ["N", 0.4008, 0.15, 0.8318], ["N", 0.9575, 0.1896, 0.509], ["Si", 0.2725, 0.23, 0.8307], ["N", 0.315, 0.0474, 0.6055], ["N", 0.2133, 0.7039, 0.447], ["Si", 0.6121, 0.6951, 0.7833], ["Si", 0.614, 0.1131, 0.6446], ["Si", 0.3145, 0.883, 0.6072], ["N", 0.8178, 0.4963, 0.6693], ["O", 0.2091, 0.9655, 0.9201], ["Si", 0.3058, 0.8057, 0.6958], ["Si", 0.3058, 0.0919, 0.5509], ["O", 0.2874, 0.3453, 0.8608], ["O", 0.9758, 0.9847, 0.9219], ["Si", 0.1237, 0.6778, 0.9479], ["N", 0.4429, 0.8288, 0.583], ["Si", 0.1671, 0.3952, 0.6399], ["Si", 0.9869, 0.3265, 0.6017], ["N", 0.573, 0.8712, 0.508], ["Si", 0.9258, 0.6198, 0.894], ["N", 0.3938, 0.5723, 0.8759], ["Si", 0.8034, 0.0244, 0.6983], ["O", 0.8093, 0.9682, 0.6082], ["Si", 0.9448, 0.0149, 0.755], ["O", 0.6045, 0.5519, 0.7642], ["N", 0.846, 0.3837, 0.467], ["N", 0.8844, 0.7489, 0.639], ["Si", 0.3824, 0.649, 0.9237], ["N", 0.4993, 0.6806, 0.9557], ["N", 0.4545, 0.4639, 0.4772], ["Si", 0.7697, 0.8247, 0.6182], ["Si", 0.4254, 0.0539, 0.7898], ["N", 0.6297, 0.5981, 0.4525], ["Si", 0.4807, 0.658, 0.8435], ["N", 0.9306, 0.6333, 0.8423], ["Si", 0.3438, 0.1602, 0.646], ["N", 0.838, 0.8401, 0.9686], ["Si", 0.2934, 0.6696, 0.7824], ["Si", 0.5858, 0.8634, 0.6932], ["Si", 0.7179, 0.8283, 0.5256], ["N", 0.1775, 0.026, 0.5247], ["N", 0.0806, 0.0791, 0.7456], ["O", 0.3014, 0.7907, 0.6461], ["N", 0.1492, 0.127, 0.8353], ["O", 0.1933, 0.8475, 0.5809], ["O", 0.5817, 0.2139, 0.9582], ["O", 0.224, 0.5633, 0.5137], ["N", 0.9134, 0.3695, 0.7406], ["N", 0.8089, 0.1308, 0.7392], ["N", 0.392, 0.3792, 0.9735], ["Si", 0.2833, 0.4886, 0.8484], ["O", 0.3469, 0.7837, 0.9027], ["Si", 0.1746, 0.5689, 0.7027], ["O", 0.4378, 0.8736, 0.7006], ["O", 0.4417, 0.0055, 0.9032], ["O", 0.0208, 0.5632, 0.4726], ["N", 0.5887, 0.0705, 0.4462], ["O", 0.7486, 0.1845, 0.6396], ["N", 0.7994, 0.7628, 0.4813], ["Si", 0.6872, 0.1072, 0.7762], ["N", 0.9835, 0.9652, 0.4689], ["O", 0.9168, 0.479, 0.9183], ["O", 0.9593, 0.1785, 0.5985], ["Si", 0.9457, 0.4289, 0.6955], ["N", 0.4059, 0.9218, 0.4445], ["O", 0.5689, 0.5163, 0.6838], ["N", 0.8812, 0.1177, 0.8495], ["N", 0.7268, 0.2474, 0.7998], ["N", 0.7431, 0.9776, 0.7968], ["N", 0.8193, 0.8712, 0.8702], ["N", 0.692, 0.7691, 0.5736], ["N", 0.4433, 0.7124, 0.7963], ["Si", 0.9291, 0.8468, 0.4967], ["N", 0.4902, 0.1808, 0.669], ["Si", 0.7823, 0.7151, 0.8482], ["O", 0.1981, 0.9039, 0.7028], ["N", 0.3697, 0.9013, 0.9782], ["Si", 0.1793, 0.87, 0.532], ["Si", 0.3469, 0.9144, 0.9256], ["Si", 0.9284, 0.4788, 0.971], ["Si", 0.5827, 0.1432, 0.5512], ["Si", 0.131, 0.6508, 0.4866], ["N", 0.3107, 0.5117, 0.7961], ["O", 0.2759, 0.234, 0.5453], ["Si", 0.5293, 0.4853, 0.5844], ["N", 0.0898, 0.8267, 0.981], ["O", 0.7893, 0.665, 0.9014], ["N", 0.5376, 0.1173, 0.7565], ["N", 0.4527, 0.0878, 0.5226], ["N", 0.6277, 0.1333, 0.8734], ["Si", 0.022, 0.1685, 0.8601], ["N", 0.0167, 0.5776, 0.6965], ["N", 0.1803, 0.7299, 0.8105], ["Si", 0.8272, 0.2487, 0.4926], ["O", 0.3162, 0.8333, 0.514], ["N", 0.8643, 0.9086, 0.7274], ["N", 0.1278, 0.1203, 0.4428], ["Si", 0.0872, 0.6624, 0.8439], ["Si", 0.503, 0.9917, 0.4836], ["N", 0.7762, 0.2763, 0.9018], ["N", 0.9915, 0.9575, 0.8023], ["N", 0.022, 0.3552, 0.6548], ["N", 0.6308, 0.8004, 0.647], ["N", 0.2545, 0.5996, 0.9518], ["Si", 0.7604, 0.8509, 0.7623], ["O", 0.1958, 0.4413, 0.7281], ["N", 0.2846, 0.0156, 0.7705], ["Si", 0.722, 0.3697, 0.5686], ["N", 0.1225, 0.0923, 0.9834], ["Si", 0.2117, 0.0372, 0.7224], ["N", 0.6302, 0.3931, 0.6134], ["Si", 0.8603, 0.971, 0.8324], ["Si", 0.3655, 0.5272, 0.5173], ["Si", 0.272, 0.3438, 0.5779], ["N", 0.2715, 0.6772, 0.7251], ["Si", 0.6772, 0.1643, 0.9233], ["N", 0.0412, 0.2795, 0.891], ["Si", 0.0594, 0.0911, 0.4939], ["N", 0.5693, 0.0873, 0.5965], ["N", 0.6273, 0.6698, 0.8418], ["Si", 0.5177, 0.2333, 0.719], ["N", 0.6589, 0.3291, 0.7159], ["N", 0.6323, 0.8015, 0.7385], ["Si", 0.4955, 0.0618, 0.8607], ["N", 0.1246, 0.391, 0.5867], ["N", 0.6583, 0.0051, 0.6823], ["O", 0.919, 0.0608, 0.6692], ["O", 0.2192, 0.5253, 0.6564], ["N", 0.9568, 0.3237, 0.9689]]}, "definitions": "The barrier for holes is the channel's valence edge less the insulator's, and that for electrons is the insulator's conduction edge less the channel's. By our own rule, the glass's valence edge passes over one filled level for every 20 anions, which in oxides usually puts it 0.2 to 0.7 eV under the highest, and with nitrogen can put it further. Its conduction edge passes over up to as many empty levels that are spread over fewer than ten atoms.", "notes_on_the_results": {"why_null": "Most of this design's stacks have no gap, so charge can cross their interfaces and pin the line-up. The mean barriers are left null, as are those of each stack with no gap."}, "run_times": ["r²SCAN and HSE06 on the channel's crystal in our DFT code (8 atoms): 120 s on 16 vCPUs (Intel Xeon).", "melt, quench and vibrations of the glass with PET-MAD, 6 runs (129 atoms): 2,822 to 3,154 s each on 4 vCPUs (AMD EPYC).", "r²SCAN relaxation of the glass in our DFT code, 5 runs (129 atoms): 83 to 142 s each on 16 vCPUs (AMD EPYC, Intel Xeon).", "levels of the glass in our DFT code, once with HSE06 and twice with dielectric-dependent PBE0, 5 runs (129 atoms): 141 to 441 s each on 16 vCPUs (AMD EPYC, Intel Xeon).", "r²SCAN relaxation of the glass in our DFT code, with no result: 363 s on 16 vCPUs (Intel Xeon).", "melt and quench of the insulator on the channel with PET-MAD, 10 runs (249 atoms): 1,221 to 1,538 s each on 16 vCPUs (AMD EPYC).", "r²SCAN relaxation of the stack in our DFT code, 10 runs (249 atoms): 135 to 434 s each on 16 vCPUs (AMD EPYC, Intel Xeon)."]}